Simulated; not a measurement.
{"formula": "DyTi2Ga4", "space_group": "I4/mmm", "property": "phonon-limited electrical resistivity", "method": {"name": "An attempt at harmonic phonons and their coupling to each spin's electrons by linear response in PBEsol, without spin–orbit coupling", "program": "our DFT code", "known_error": "It leaves out magnons and disorder of the spins, and in our tests it gave 0.24 to 0.79 times the measured resistivities of seven magnets that are ordered at 300 K, and Fe's current a polarisation of 21%, against 77% measured in a film (arXiv:2412.20531), but no crystal in those tests has 4f moments."}, "notes": ["It's in PBEsol since we don't run r²SCAN's linear response on magnets.", "The remaining notes are on the crystal's structure and ground state.", "Dy is calculated as trivalent, with its 4f electrons held in the core, so their moment and levels are left out. Its PAW file is pslibrary's, regenerated with an added f projector that was set by agreement with VASP.", "r²SCAN can give a metal moments that are too large, or that the real one lacks, and can choose the wrong order."], "structure": {"cell": {"a": 6.671, "c": 5.54}, "sites": [["Dy", "2a", 0, 0, 0], ["Ti", "4d", 0, 0.5, 0.25], ["Ga", "8h", 0.3056, 0.3056, 0]], "relaxed_in": "r²SCAN", "starting_structure": "a calculated one from the Materials Project"}, "values": {"resistivity_300K_microohm_cm": null}, "ground_state": {"method": "r²SCAN", "program": "our DFT code", "energy_above_hull_meV_per_atom": 20, "magnetic_order_without_4f_moments": "antiferromagnetic"}, "notes_on_the_results": {"notes": ["No value is given. PBEsol loses its moments, so the response would be of another state than the ground state's. Either state may be the real one."]}, "run_times": {"this_property": ["Our DFT code, PBEsol single point, 3 runs (14 atoms): from 23 s (36 k-points, spin-polarised) to 1.7 min (360 k-points, spin-polarised) on 4 vCPUs (Intel Xeon), summing to 2.9 min.", "Our DFT code, PBEsol relaxation (14 atoms, 160 k-points, 6 steps): 2.6 min on 4 vCPUs (Intel Xeon).", "Together these used 22 vCPU-minutes."]}}